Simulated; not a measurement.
{"material": "perovskite BaTiO₃ with 4 Na for Ba and 4 Nb for Ti in 8 formula units, with its cations in a quasi-random order, stress-free", "wanted": "its permittivity, soft modes and gap, as a capacitor's dielectric", "series": ["perovskite ATiO₃ with 4 Na for A and 4 Nb for Ti in 8 formula units, with its cations in a quasi-random order, stress-free: A changes", "perovskite BaTiO₃ with 4 Na for Ba and 4 M for Ti in 8 formula units, with its cations in a quasi-random order, stress-free: M changes", "perovskite BaTiO₃ with 4 Na for Ba in 8 formula units, made neutral, with its cations in a quasi-random order, stress-free: what makes it neutral changes", "perovskite BaTiO₃ with 4 M for Ba and 4 Nb for Ti in 8 formula units, with its cations in a quasi-random order, stress-free: M changes", "perovskite BaTiO₃ with n times 1 Na for Ba and 1 Nb for Ti, with its cations in a quasi-random order, stress-free: the share changes"], "method": "Plane-wave PAW DFT in VASP 6.6.1 (a patched build, r10), at 0 K and without spin, in a neutral periodic cell, Ba₄Na₄Ti₄Nb₄O₂₄. It has a cutoff of 600 eV, mostly the GW potentials, a correction for Pulay stress, and 8 k-points, moved a quarter of a step off Γ. Its cations' order is the one in that cell whose pair correlations are nearest to a random alloy's. The learned potential PET-MAD searched for distortions from 34 shaken starts, and PBEsol relaxed its lowest 3 minima and went on from the lowest. As the cell repeats, its added Na and Nb atoms form an endless network of sites under 4 Å apart. Each functional relaxed the atoms and the lattice itself, and went on downhill wherever a vibration at Γ was unstable, alone or with a strain, whose stiffness was taken from the learned potential. So only distortions with this cell's period were tried. Force constants are by central differences: along all 117 directions in PBEsol, and along the soft and polar ones (30 in r²SCAN+rVV10 and 27 in the LDA) in the others, with PBEsol's between the rest. Optical permittivities and Born charges are by perturbation theory, which VASP doesn't have for meta-GGAs. So each permittivity that is labelled r²SCAN+rVV10 has that functional's structure and forces, but PBEsol's optical part and Born charges on that structure. For fields of 1 MV/cm, the atoms are relaxed at fixed strain under the field's forces on their zero-field Born charges, with the symmetry that the field leaves. Gaps are on a finer mesh through Γ. A hybrid's is for the r²SCAN+rVV10 structure, as PBEsol's gap there plus the hybrid's change from it on a coarse mesh. The dielectric-dependent hybrid is PBE0 with its share of exact exchange set to 1 over PBEsol's mean optical permittivity there. In r²SCAN+rVV10 the force on an atom of Na has a numerical ripple as it crosses the real-space grid. That was measured by sliding the whole crystal rigidly, at one k-point, and taken off the force constants, though some of it remains in the structure and in the values in a field. ", "definitions": "Permittivities are relative and at fixed strain, for one domain with classical ions at 0 K, and have no part from moving walls, hopping defects or carriers. a, b and c are the conventional axes of the ideal perovskite structure, as this cell deforms them. Where it shears them, values along a, b and c are along the three perpendicular directions that lie nearest to them. A mean is a third of the trace. A numerical range is for every force constant being 0.1 eV/Å² stiffer or softer, and a permittivity is given as over a value where a direction that carries a dipole is too flat to resolve. The permittivity between two fields is the change in electric displacement over the change in field, each applied to the relaxed cell. An axis's soft mode is the lowest transverse vibration that gives at least a tenth of the ions' permittivity along it, or else the one that gives most. Where several give about a tenth, a slight change in the forces can change which that is. A negative frequency is an imaginary one. A polar distortion is one that allows a polarisation which the ions on their ideal sites wouldn't, and may be only a dopant's off-centring. Shifts are from the nearest ideal sites, less the anions' mean shift. Their polarisation has no part from the electrons, and includes that of the atoms that move around a dopant or vacancy, which isn't ferroelectricity. Space groups hold within 0.012 Å, and coordinations are Hoppe's effective ones. A cell's framework is the bonds of the cations on Ti's sites, up to 1.3 times each one's mean length. The cell counts as its phase while it keeps most of the ideal framework's bonds, gains few others, and keeps roughly its shape, so it may be tilted, distorted, or rebuilt around a dopant.", "known_errors": ["Against measurements, where the first method is judged by marks that were set beforehand. In these checks alone, a cell with any polar distortion counts as having a 1/ε of 0, since none of the measured crystals is ferroelectric.", "1/ε of titanates and KTaO₃ at room temperature, in r²SCAN+rVV10, PBEsol and the LDA: 5 values are off by a mean 46%, 61% and 32%, or with signs −43%, −61% and −12% (mark 20%). That misses. Scored again afterwards, with each polar cell's own permittivity: 5 values are off by a mean 36%, 42% and 32%, or with signs −33%, −41% and −12%.", "1/ε of rutile, titanates and BaZrO₃ under 50 K, in r²SCAN+rVV10, PBEsol and the LDA: 6 values are off by a mean 32%, 49% and 31%, or with signs −27%, −49% and −2.7% (mark 20%). That misses.", "1/ε between undoped oxides or their axes, in r²SCAN+rVV10, PBEsol and the LDA: 20 changes are off by 23%, 24% and 26% of their mean size (mark 50%); the sign is right in 20, 20 and 20 of 20 (mark 80%). That passes. Scored again afterwards, with each polar cell's own permittivity: 20 changes are off by 24%, 26% and 26% of their mean size; the sign is right in 20, 19 and 20 of 20.", "1/ε with doping or alloying, in rutile, perovskites and MgO, where Al in rutile has only a sign, in r²SCAN+rVV10, PBEsol and the LDA: 7 changes are off by 132%, 122% and 136% of their mean size (mark 50%); the sign is right in 8, 5 and 7 of 10 (mark 80%). That misses. Scored again afterwards, with each polar cell's own permittivity: 7 changes are off by 62%, 72% and 63% of their mean size; the sign is right in 8, 6 and 7 of 10.", "Whether a crystal, alloy or strained film is ferroelectric when cold, in r²SCAN+rVV10, PBEsol and the LDA: it's right in 17, 15 and 17 of 19 (mark 80%). That passes.", "SrTiO₃'s permittivity between ±1 MV/cm at room temperature, from a fit that is probably extrapolated, and which of two directions in rutile a field lowers more, in r²SCAN+rVV10, PBEsol and the LDA: 1 value is off by 39%, 54% and 17%, or with signs 39%, 54% and 17% (mark 30%); the sign is right in 1, 1 and 1 of 1 (mark 100%). That misses.", "Undoped oxides' soft modes at room temperature, in r²SCAN+rVV10, PBEsol and the LDA: 11 values are off by a mean 17%, 27% and 15%, or with signs −14%, −27% and −9% (mark 15%). That misses.", "Undoped oxides' lattice constants at room temperature, in r²SCAN+rVV10, PBEsol and the LDA: 12 values are off by a mean 0.2%, 0.3% and 1.2%, or with signs −0.2%, −0.3% and −1.2% (mark 0.5%). That passes.", "Undoped oxides' optical permittivity, which for the first method is PBEsol's on its structure, in r²SCAN+rVV10, PBEsol and the LDA: 7 values are off by a mean 15%, 16% and 15%, or with signs 15%, 16% and 15% (mark 10%). That misses.", "Undoped oxides' gaps, mostly optical ones, in HSE06, the dielectric-dependent hybrid, r²SCAN+rVV10, PBEsol and the LDA: 18 values are off by a mean 8%, 6%, 29%, 42% and 40%, or with signs −2.6%, 3.0%, −29%, −42% and −40% (mark 10%); 11 changes are off by 38%, 20%, 38%, 48% and 43% of their mean size (mark 50%); the sign is right in 10, 11, 10, 9 and 10 of 11 (mark 80%). That passes.", "A ferroelectric cell's permittivity is that of one frozen domain. So a dopant or strain that makes it more polar can lower it here, and yet raise it at room temperature, by bringing the Curie point nearer. No such permittivity has a check against measurements.", "A finer k-mesh moved a soft mode's force constant by up to 0.1 eV/Å² in rutile, anatase and SrTiO₃, which is about 3% of a permittivity of 100, and 30% of one of 1,000. Equivalent axes can differ by as much. Four cases were repeated whole on finer meshes, which moved their gaps by under 1%.", "In the first 63 repeats in Quantum ESPRESSO, with other potentials, PBEsol's 1/ε differed by a median 3%. Soft crystals differed more: KTaO₃'s permittivity was about 330 here and 2,500 there, and BaO's 109 and 75.", "A doped cell is one arrangement, and not an average over them. So the arrangement, and the cell's shape, can decide the sign of a change, and of a trend with the share.", "The learned potential slightly favours polar forms. Of the first 135 cells that were searched again from another seed, two ended lower, by 1 and 4 meV per formula unit. "], "doubts": ["Some of these results are doubtful; see the notes after them."], "static_permittivity_along_a_b_c": {"r²SCAN+rVV10": [71.6, 71.6, 108], "PBEsol": [76.9, 76.9, 110], "LDA": [76.3, 76.3, 110]}, "mean_static_permittivity": {"r²SCAN+rVV10": 83.7, "PBEsol": 88.0, "LDA": 87.6}, "principal_static_permittivities": {"r²SCAN+rVV10": [56.7, 84.7, 110], "PBEsol": [61.7, 89.8, 113], "LDA": [57.6, 90.3, 115]}, "optical_permittivity_along_a_b_c": {"PBEsol on the r²SCAN+rVV10 structure": [5.6, 5.6, 5.83], "PBEsol": [5.64, 5.64, 5.85], "LDA": [5.77, 5.77, 5.96]}, "along c (the most polarisable axis in PBEsol)": {"static_permittivity's_numerical_range": {"r²SCAN+rVV10": [99.6, 119], "PBEsol": [102, 121], "LDA": [99.9, 127]}, "permittivity_between_fields_of_±1_MV_per_cm": {"r²SCAN+rVV10": 116, "PBEsol": 231, "LDA": 211}, "polarisation_gained_in_each_field_uC_per_cm2": {"r²SCAN+rVV10": [12.61, 7.68], "PBEsol": [33.39, 7.42], "LDA": [29.53, 7.61]}, "energy_stored_in_each_field_J_per_cm3": {"r²SCAN+rVV10": [7.7, 3.56], "PBEsol": [10.07, 3.35], "LDA": [7.56, 3.49]}}, "soft_mode_along_a_b_c_per_cm": {"r²SCAN+rVV10": [86, 86, 80], "PBEsol": [85, 85, 82], "LDA": [83, 83, 68]}, "its_share_of_the_ions'_permittivity": {"r²SCAN+rVV10": [0.19, 0.19, 0.35], "PBEsol": [0.16, 0.16, 0.3], "LDA": [0.13, 0.13, 0.19]}, "the_cell's_lowest_and_highest_optical_vibration_per_cm": {"PBEsol": [69, 871]}, "gap_eV": {"r²SCAN+rVV10": 2.19, "PBEsol": 1.77, "LDA": 1.71, "HSE06": 3.18, "dielectric-dependent hybrid": 3.3}, "dielectric-dependent_hybrid's_share_of_exact_exchange": 0.176, "space_group": {"r²SCAN+rVV10": "Cc, whose arrangement is itself polar", "PBEsol": "Cc, whose arrangement is itself polar", "LDA": "Cc, whose arrangement is itself polar"}, "a_b_c_A": {"r²SCAN+rVV10": [3.994, 3.994, 3.958], "PBEsol": [3.987, 3.987, 3.956], "LDA": [3.95, 3.95, 3.923]}, "angles_deg": {"r²SCAN+rVV10": [89.6, 89.6, 89.6], "PBEsol": [89.7, 89.7, 89.7], "LDA": [89.6, 89.6, 89.7]}, "volume_per_formula_unit_A3": {"r²SCAN+rVV10": 63.14, "PBEsol": 62.88, "LDA": 61.21}, "mean_polar_shift_of_Ti_along_a_b_c_A": {"r²SCAN+rVV10": [-0.118, -0.118, -0.104], "PBEsol": [-0.115, -0.115, -0.103], "LDA": [-0.103, -0.103, -0.09]}, "polarisation_of_the_ions'_shifts_by_formal_charges_uC_per_cm2": {"r²SCAN+rVV10": 24.6, "PBEsol": 23.3, "LDA": 21.9}, "mean_angle_at_the_anions_that_join_octahedra_deg": {"r²SCAN+rVV10": 172.0, "PBEsol": 172.3, "LDA": 172.9}, "what_explains_them_in_r²SCAN+rVV10": {"by_element": {"Ba": {"mean_bond_A": 2.812, "shortest_bond_A": 2.727, "coordination": 11.9, "largest_shift_A": 0.11, "mean_PBEsol_born_charge_along_a_b_c_e": [2.68, 2.68, 2.7]}, "Na": {"mean_bond_A": 2.707, "shortest_bond_A": 2.437, "coordination": 9.4, "largest_shift_A": 0.42, "mean_PBEsol_born_charge_along_a_b_c_e": [1.2, 1.2, 1.16]}, "Ti": {"mean_bond_A": 1.937, "shortest_bond_A": 1.792, "coordination": 5.1, "largest_shift_A": 0.24, "mean_PBEsol_born_charge_along_a_b_c_e": [6.17, 6.17, 6.64]}, "Nb": {"mean_bond_A": 1.972, "shortest_bond_A": 1.858, "coordination": 5.6, "largest_shift_A": 0.18, "mean_PBEsol_born_charge_along_a_b_c_e": [7.83, 7.83, 8.22]}, "O": {"largest_shift_A": 0.06, "mean_PBEsol_born_charge_along_a_b_c_e": [-2.98, -2.98, -3.12]}}, "framework's_bonds": {"ideal": 48, "lost": 0, "new": 0}, "valence_edge": {"over_the_mean_potential_at_the_oxygen_cores_eV": 122.39, "elements'_shares": {"O": 0.99}}, "conduction_edge": {"over_the_mean_potential_at_the_oxygen_cores_eV": 124.57, "elements'_shares": {"Nb": 0.66, "Ti": 0.24, "O": 0.09}}}, "changes": {"from": "perovskite BaTiO₃, stress-free", "1000 over the mean static permittivity": {"r²SCAN+rVV10": -8.5, "PBEsol": -6.5, "LDA": 0.2, "methods_agree_on_the_sign": "too close to tell"}, "the permittivity between fields of ±1 MV/cm along the most polarisable axis": {"r²SCAN+rVV10": 62.6, "PBEsol": 164.6, "LDA": -48.0, "methods_agree_on_the_sign": "no"}, "the gap, in eV": {"r²SCAN+rVV10": -0.56, "PBEsol": -0.55, "LDA": -0.42, "HSE06": -0.69, "dielectric-dependent hybrid": -0.58, "methods_agree_on_the_sign": "yes"}}, "r²SCAN+rVV10_structure": {"cell_A": [[7.988, 0.027, 0.026], [0.027, 7.988, 0.026], [0.026, 0.026, 7.916]], "fractional_positions": {"Ba": "0.0042 0.0045 0.9988; 0.0045 0.0042 0.4988; 0.0049 0.4928 0.9986; 0.4928 0.0049 0.4986", "Na": "0.0034 0.4640 0.4871; 0.4640 0.0034 0.9871; 0.4747 0.4666 0.9911; 0.4666 0.4747 0.4911", "Ti": "0.2452 0.2456 0.2391; 0.2456 0.2452 0.7391; 0.2435 0.7309 0.7421; 0.7309 0.2435 0.2421", "Nb": "0.2545 0.7388 0.2454; 0.7388 0.2545 0.7454; 0.7457 0.7365 0.2546; 0.7365 0.7457 0.7546", "O": "0.2560 0.2556 0.0049; 0.0135 0.2538 0.2523; 0.2573 0.0030 0.2509; 0.2556 0.2560 0.5049; 0.0030 0.2573 0.7509; 0.2538 0.0135 0.7523; 0.2542 0.7534 0.0033; 0.0053 0.7531 0.2538; 0.2579 0.5033 0.2518; 0.2595 0.7544 0.5029; 0.0073 0.7541 0.7535; 0.2575 0.5072 0.7546; 0.7544 0.2595 0.0029; 0.5072 0.2575 0.2546; 0.7541 0.0073 0.2535; 0.7534 0.2542 0.5033; 0.5033 0.2579 0.7518; 0.7531 0.0053 0.7538; 0.7615 0.7536 0.0042; 0.5066 0.7526 0.2539; 0.7593 0.5041 0.2573; 0.7536 0.7615 0.5042; 0.5041 0.7593 0.7573; 0.7526 0.5066 0.7539"}}, "notes_on_the_results": {"doubts": ["In PBEsol and the LDA a field of 1 MV/cm seems to switch the cell to another polarisation or form, which may even lie slightly lower, so the permittivity between the fields includes that jump, and may not be reversible.", "In r²SCAN+rVV10, PBEsol and the LDA the cell is polar, so its permittivity may be a frozen ferroelectric's, and far from that at room temperature."]}, "run_times": ["a search with the learned potential PET-MAD, 3 runs (20 to 40 atoms): 81 to 220 s each on 16 vCPUs (AMD EPYC, Intel Xeon).", "PBEsol relaxation in VASP, 4 runs (40 atoms): 222 to 707 s each on 32 vCPUs (AMD EPYC, Intel Xeon).", "PBEsol forces on displaced atoms in VASP, 7 runs (40 atoms): 1,148 to 2,995 s each on 32 vCPUs (AMD EPYC, Intel Xeon).", "r²SCAN+rVV10 relaxation in VASP, 3 runs (40 atoms): 1,207 to 2,269 s each on 32 vCPUs (AMD EPYC).", "PBEsol permittivity and Born charges by perturbation theory in VASP, 2 runs (40 atoms): 2,465 to 3,492 s each on 32 vCPUs (AMD EPYC, Intel Xeon).", "r²SCAN+rVV10 forces on displaced atoms in VASP, 8 runs (40 atoms): 926 to 1,573 s each on 32 vCPUs (AMD EPYC).", "r²SCAN+rVV10 forces on a crystal that slides across the grid in VASP, 7 runs (20 to 40 atoms): 368 to 1,961 s each on 16 vCPUs (AMD EPYC, Intel Xeon).", "r²SCAN+rVV10 relaxation under constant forces in VASP, 7 runs (40 atoms): 1,232 to 2,622 s each on 32 vCPUs (AMD EPYC, Intel Xeon).", "r²SCAN+rVV10 levels on a fine mesh in VASP (40 atoms): 754 s on 32 vCPUs (Intel Xeon).", "PBEsol relaxation under constant forces in VASP, 3 runs (40 atoms): 356 to 1,218 s each on 32 vCPUs (Intel Xeon).", "PBEsol levels on a fine mesh in VASP, 2 runs (40 atoms): 433 to 795 s each on 32 vCPUs (AMD EPYC, Intel Xeon).", "LDA relaxation in VASP (40 atoms): 449 s on 32 vCPUs (Intel Xeon).", "LDA forces on displaced atoms in VASP, 3 runs (40 atoms): 308 to 1,593 s each on 32 vCPUs (AMD EPYC).", "LDA permittivity and Born charges by perturbation theory in VASP (40 atoms): 2,383 s on 32 vCPUs (Intel Xeon).", "LDA relaxation under constant forces in VASP, 2 runs (40 atoms): 489 to 925 s each on 32 vCPUs (AMD EPYC).", "LDA levels on a fine mesh in VASP (40 atoms): 621 s on 32 vCPUs (Intel Xeon).", "HSE06 single point in VASP, 3 runs (20 to 40 atoms): 344 to 1,319 s each on 32 vCPUs (AMD EPYC).", "dielectric-dependent hybrid single point in VASP (40 atoms): 1,117 s on 32 vCPUs (AMD EPYC).", "PBEsol relaxation in VASP, 8 runs (20 atoms): 161 to 265 s each on 16 vCPUs (AMD EPYC, Intel Xeon).", "PBEsol forces on displaced atoms in VASP, 4 runs (20 atoms): 767 to 845 s each on 16 vCPUs (AMD EPYC).", "r²SCAN+rVV10 relaxation in VASP, 3 runs (20 atoms): 574 to 1,272 s each on 16 vCPUs (AMD EPYC).", "PBEsol permittivity and Born charges by perturbation theory in VASP, 2 runs (20 atoms): 672 to 1,120 s each on 16 vCPUs (AMD EPYC, Intel Xeon).", "r²SCAN+rVV10 forces on displaced atoms in VASP, 6 runs (20 atoms): 474 to 859 s each on 16 vCPUs (AMD EPYC).", "LDA relaxation in VASP, 2 runs (20 atoms): 174 to 279 s each on 16 vCPUs (AMD EPYC, Intel Xeon).", "LDA forces on displaced atoms in VASP, 2 runs (20 atoms): 485 to 547 s each on 16 vCPUs (AMD EPYC).", "PBEsol levels on a fine mesh in VASP, 2 runs (20 atoms): 190 to 291 s each on 16 vCPUs (AMD EPYC)."]}